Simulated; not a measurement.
{"formula": "Cs2RbPuO5", "space_group": "Immm", "property": "effective masses", "method": {"name": "r²SCAN without spin–orbit coupling or phonons, as the bare bands' conductivity masses, averaged over each edge's carriers at 300 K", "program": "The DFT code and BoltzTraP2 26.3.1"}, "notes": ["A carrier's mass is the harmonic mean over directions.", "The distance to the next band is the least at one k-point, among the states within 0.1 eV of the edge.", "The moments are held in their order, which a real crystal may have lost at 300 K. Another order, even of nearly the same energy, can halve or double a heavy mass.", "Values are capped at 50 mₑ. A heavier mass is only rough, and the interpolation's noise can make it far too light.", "In reality an actinide's 5f bands are much changed by spin–orbit coupling and by correlation, which are left out, so the figures for any edge that is made of them are only a rough guide.", "The remaining notes are on the crystal's structure and ground state.", "A partly filled 5f shell has several states in r²SCAN, and a calculation can end in one that is up to 0.1 eV per atom above the lowest, with another gap and another ranking of the magnetic orders.", "r²SCAN puts the filled 5f levels of plutonium too high and the empty ones too low, so the real gap may be much wider than r²SCAN's, as it was by 1.5 to 2 eV in our tests of three dioxides.", "With spin–orbit coupling a gap in r²SCAN is usually too narrow, so it needn't be nearer the real one than the gap without.", "r²SCAN can choose the wrong magnetic order, or give one to a crystal that really has none."], "caution": "Some of these results are doubtful; see the notes after them.", "structure": {"cell": {"a": 4.345, "b": 6.462, "c": 13.654}, "sites": [["Cs", "4i", 0, 0, 0.2751], ["Rb", "2b", 0, 0.5, 0.5], ["Pu", "2d", 0.5, 0, 0.5], ["O", "2c", 0.5, 0.5, 0], ["O", "8l", 0, 0.2895, 0.1006]], "relaxed_in": "r²SCAN", "starting_structure": "a calculated one from the Alexandria database"}, "values": {"electron_mass_mₑ": 5.7, "electron_masses_by_direction_mₑ": {"along a": 2.0, "along b": 32, "along c": "over 50"}, "electron_density_of_states_mass_mₑ": 15, "effective_density_of_conduction_states_at_300_K_per_cm3": 1.4e+21, "distance_to_the_next_conduction_band_of_its_spin_eV": 0.0, "hole_mass_mₑ": 3.3, "hole_masses_by_direction_mₑ": {"along c": 1.6, "along a": 5.1, "along b": 8.9}, "hole_density_of_states_mass_mₑ": 4.9, "effective_density_of_valence_states_at_300_K_per_cm3": 2.7e+20, "distance_to_the_next_valence_band_of_its_spin_eV": 0.06}, "ground_state": {"method": "r²SCAN", "program": "dft", "energy_above_hull_meV_per_atom": 0, "magnetic_order": "antiferromagnetic"}, "notes_on_the_results": {"notes": ["Electrons: 2.01 mₑ along a, 31.7 along b and 620 along c, with a harmonic mean of 5.67. Their density-of-states mass, with all bands and valleys, is 14.8 mₑ. At the edge's own wavevector, the next band of its spin lies 0.10 eV higher. Among the states within 0.1 eV of the edge, that vertical distance falls to zero.", "The gap of these bands, 1.86 eV, is well under HSE06's, 3.11, so their edges may be other states than the real ones, or have other shapes.", "The magnetic cell is twice as large as the crystal's primitive cell. That folds the bands, so the next band can be the same one, brought from another wavevector.", "The remaining notes are on the crystal's structure and ground state.", "The ground state's moments on plutonium are the spins alone, without the orbital moments that spin–orbit coupling brings. The real moments on plutonium, and their order, may be quite different, or they may vanish."], "on_the_method": {"known_error": "We have no test on magnets or on bands as narrow as its electrons' and holes', whose masses depend strongly on the functional, and whose real carriers often hop as small polarons."}}, "run_times": {"this_property": ["r²SCAN single point with band energies, 6 runs (18 atoms, 120 k-points, spin-polarised): from 25 s (bands at 1 k-point) to 1.7 min (bands at 320 k-points) on 16 vCPUs (AMD EPYC), summing to 6.4 min.", "BoltzTraP2, band interpolation and Boltzmann transport (18 atoms, 22 bands, 525 irreducible k-points): 10 s on 4 vCPUs (AMD EPYC).", "Together these used 1.7 vCPU-hours."]}}